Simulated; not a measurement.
{"formula": "Rb5TlCl6", "space_group": "C2/m", "property": "spin–orbit splittings at the band edges", "method": {"name": "r²SCAN with spin–orbit coupling", "program": "dft", "known_error": "In our tests on 11 semiconductors with no atom heavier than tellurium, r²SCAN's split-off energies were typically 5% under the measured ones (in Carrier and Wei, arXiv:cond-mat/0403409), while its gaps are usually too narrow, and its spin splittings have had only one test against measurement (Sakano et al., arXiv:1205.3005)."}, "notes": ["The bands, and so the gap, were made self-consistent with spin–orbit coupling, with no atom moved.", "The crystal has an inversion, which with time reversal keeps every level twofold, so no band's spins are split.", "The ground state's gap with the coupling is from another run, whose band edges were sought in another way.", "Coordinates of k are in the reciprocal axes of the conventional cell.", "The remaining notes are on the crystal's structure and ground state.", "Without spin–orbit coupling, the gap in r²SCAN+rVV10 of a halide of Tl or Pb is typically about 10% too narrow.", "With spin–orbit coupling a gap in r²SCAN+rVV10 is usually too narrow, so it needn't be nearer the real one than the gap without."], "structure": {"cell": {"a": 7.978, "b": 13.817, "c": 7.976, "beta": 109.47}, "sites": [["Rb", "2a", 0, 0, 0], ["Rb", "4g", 0, 0.3337, 0], ["Rb", "4h", 0, 0.1668, 0.5], ["Tl", "2d", 0, 0.5, 0.5], ["Cl", "4i", 0.2524, 0, 0.7477], ["Cl", "8j", 0.248, 0.3349, 0.7486]], "relaxed_in": "r²SCAN+rVV10", "starting_structure": "a calculated one from the Alexandria database"}, "values": {"r²SCAN_gap_without_the_coupling_eV": 5.01, "r²SCAN_gap_with_the_coupling_eV": 4.58, "valence_top_at": "zone-boundary point k = (0, 0, 0.5)", "conduction_bottom_at": "zone-boundary point k = (0, 0, 0.5)", "valence_spin_splitting_meV": 0, "valence_spin_splitting_coefficient_α_eV_Å": 0, "conduction_spin_splitting_meV": 0, "conduction_spin_splitting_coefficient_α_eV_Å": 0}, "ground_state": {"method": "r²SCAN+rVV10", "program": "dft", "energy_above_hull_meV_per_atom": 10, "magnetic_order": "none"}, "notes_on_the_results": {"notes": ["Without the coupling, the conduction edge at the zone-boundary point k = (0, 0, 0.5) has three levels within 588 meV. With it, the second pair of levels there lies 841 meV higher than the first, and the third 1.24 eV higher. The closest fit to one threefold level has a split-off energy of 920 meV. That doesn't count as a value, since levels so far apart may be unrelated, and fit by chance.", "Without the coupling, the valence edge isn't a threefold level that lies clear of the other bands, so it gets no split-off energy."]}, "run_times": {"this_property": ["r²SCAN single point, 2 runs (12 atoms): 10 s (3×3×3 k-mesh) and 24 s (96 k-points) on 4 vCPUs (Intel Xeon).", "r²SCAN single point with band energies, 2 runs (12 atoms, 3×3×3 k-mesh): 6 s (bands at 41 k-points) and 13 s (bands at 81 k-points) on 16 vCPUs (Intel Xeon).", "r²SCAN+SOC single point with band energies (12 atoms, 3×3×3 k-mesh, with a search for the band edges over many further k-points): 16 s on 16 vCPUs (Intel Xeon).", "Together these used 12 vCPU-minutes."]}}